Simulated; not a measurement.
{"property": "binding of a point defect to a dislocation", "host": "ZnS", "host_structure": "zinc-blende", "dislocation": "perfect screw dislocation", "burgers_vector": "1/2⟨110⟩, 3.81 Å long", "line": "⟨110⟩", "form": "shuffle set, in the middle of a six-membered ring (rings as seen along the line)", "defect": "Cu in place of Zn", "series": ["Substitutes for Zn, and its vacancy, at the perfect screw dislocation (shuffle set) in ZnS, by defect", "Cu in place of Zn at the dislocations of ZnS, by dislocation"], "definition": "The defect's energy in the perfect crystal less that at its best place found at the core, each over the same cell without it, so that a positive value means attraction. The defect is defined by the atoms added and removed, and may take any shape. The main value has the Fermi level at the middle of each method's own gap, and on each side the charge that HSE06 makes stable there, among those found. The cores' own bands keep their filling.", "cell": "A periodic cell of 576 atoms, 15.2 Å long along the line, has two straight dislocations of opposite sign. Each lies 19 Å from the nearest other, and the cell was strained to cancel its mean stress, except along the line. They were begun undissociated, and the cell is too small for widely split partials. One dislocation takes the defect.", "method": "Plane-wave PAW DFT in our DFT code, at 0 K, with no vibrations or spin–orbit coupling. Every run has a cutoff of 330 eV (the middle of its fade, and below the program's default for many elements) and Gaussian smearing of 0.01 eV. r²SCAN relaxed the structures, at its own lattice. The values in HSE06 and a dielectric-dependent r²SCAN hybrid (18.4% exact exchange, which is 1/ε∞ in r²SCAN) are single points on those. Each supercell's energy follows our DFT code's search for lower electronic states, magnetic ones included. The reference is a perfect supercell of 576 atoms with the same length along the line. Forces are under 0.02 eV/Å, at the k-point (¼, ¼, ¼). Charged cells have Kumagai and Oba's correction, with r²SCAN's static permittivity (a mean of 8.5), and the two cells are aligned by the potential at the atoms farthest from the cores. A charge counts only where our own test finds its carriers bound to the defect, and not spread through the cell or along a core. A carrier that only a hybrid's own relaxation would trap is missed.", "search": "At the core the learned potential PET-MAD made 58 relaxations, from unlike sites and from random leaps. At each charge of the main search another learned potential relaxed 37 starts. DFT relaxed 18 structures: the lowest of those and some sites picked for their strain or bonding, and at other charges its own lowest and some with a bond opened. The perfect crystal was searched likewise, with 7 in DFT.", "known_errors": "This kind of calculation missed its small check against measurements. In Si, r²SCAN binds neutral O 44% and neutral B 90% more strongly than measured, and neutral Au 53% more weakly, though measurements average over sites. A weaker check of sites, mostly against images of nitride alloys, passed with 9 of 10: in eight cases in GaN, AlN and diamond (four from one experiment) r²SCAN puts the solute on the observed side of the core, as its size alone would, and in GaN it picks the dislocation that gathers more Al, but not the one that gathers more Mg. Binding energies in other hosts, and the charge levels, are unchecked. In 15 repeats, a cell with 1.8 times the atoms changed r²SCAN's binding by 0.025 eV (3%) on average, and by up to 0.08 eV (20%) for a charged dopant in GaAs. In 5, a longer line changed it by 0.016 eV (1%) on average. In 29 random cases, two searches from different seeds, one twice as wide and neither with exchanges of atoms, gave main values within 0.05 eV in 25. For a vacancy and an interstitial in SiC they differed by 0.6 and 0.7 eV (19 and 66%). In 6 cases the energy at some charge differed by over 0.1 eV, so the other charges and the levels are less sure. On 67 bindings in 14 semiconductors, r²SCAN in VASP differed by 0.024 eV (2%) on average, and at most by 0.18 eV (43%), for Cu in InP. That leaves out five in which VASP ended in another spin state, and those in which it gave no value. In 58 tests of r²SCAN, PBEsol and RPBE on small cells, these settings gave forces within 0.5% of those at 600 eV with the default cores.", "charge": {"at_the_core": -1, "in_the_perfect_crystal": -1}, "binding_energy_eV": {"r²SCAN": 0.27, "HSE06": 0.2, "dielectric-dependent r²SCAN hybrid": 0.27}, "agreement": "All find attraction. They span 0.07 eV, or 28% of their mean size.", "by_charge": {"+3": {"r²SCAN at the core": "leaves holes in a band", "r²SCAN in the perfect crystal": "leaves holes in a band"}, "+1": {"r²SCAN at the core": "4 S at 2.28–2.31 Å, 2.0 μB, but not stable while the clean core is neutral, so the core itself may hold these carriers", "r²SCAN in the perfect crystal": "4 S at 2.28–2.30 Å, 2.0 μB"}, "0": {"r²SCAN at the core": "4 S at 2.32–2.42 Å, 1.0 μB", "r²SCAN in the perfect crystal": "4 S at 2.30 Å, 1.0 μB", "binding_eV": {"r²SCAN": 0.47, "HSE06": 0.53}}, "−1": {"r²SCAN at the core": "3 S at 2.19–2.22 Å, 0.0 μB", "r²SCAN in the perfect crystal": "4 S at 2.30 Å, 0.0 μB", "binding_eV": {"r²SCAN": 0.27, "HSE06": 0.2}}}, "charge_levels": {"about": "Transitions between the charges that count, in eV above the perfect crystal's valence edge, so with no shallow, hydrogen-like ones. HSE06 has only the charges that r²SCAN makes stable in or near its gap, at the core or in the crystal. The core's are given only within the window in which the clean core stays neutral, as judged by the clean array's bands and by opening a bond to trap two carriers. Here it's narrowed by a deeper trap, which separate runs found by relaxing a guest's charged form without the guest.", "r²SCAN": {"crystal's_gap": 2.71, "in_the_perfect_crystal": {"0/−1": 0.71}, "window": [0.12, 2.52], "at_the_core": {"0/−1": 0.91}, "binding_eV_with_the_Fermi_level_at_the_window's_ends": [0.47, 0.27]}, "HSE06": {"crystal's_gap": 3.38, "in_the_perfect_crystal": {"0/−1": 1.05}, "window": [0.43, 3.19], "at_the_core": {"0/−1": 1.38}, "binding_eV_with_the_Fermi_level_at_the_window's_ends": [0.53, 0.2]}}, "by_place": {"about": "r²SCAN's binding at each unlike place that it relaxed, with the charge −1 there and in the perfect crystal.", "columns": ["x from the core's middle (Å)", "y", "the clean site's volume (% over the crystal's)", "nearest atoms", "binding (eV)"], "rows": [[-0.3, 2.6, 0.8, "3 S at 2.19–2.22 Å", 0.27], [1.4, -1.0, 0.8, "4 S at 2.32–2.51 Å", 0.13], [-3.1, 2.2, -2.5, "4 S at 2.31–2.33 Å", 0.09], [-4.1, -4.0, 0.9, "4 S at 2.30–2.32 Å", 0.06], [2.6, -4.0, 0.0, "4 S at 2.30–2.33 Å", 0.02], [10.3, -7.1, 0.0, "4 S at 2.30 Å", 0.01, "between the dislocations"]]}, "structures_in_r²SCAN": {"about": "Of the main states. Atoms are given in Å from the guest, with z along the line, and at the core y normal to {111}. The crystal's nearest neighbours are 2.33 Å apart. A Löwdin charge depends on its basis, and suits only a comparison of the two places.", "clean_core": {"period_ang": 3.81, "in_7.62_ang_of_line": {"rings_of_3_4_5_or_7_atoms": {}, "atoms_without_their_four_usual_neighbours": {}}, "shortest_and_longest_bonds_ang": {"Zn–S": [2.28, 2.53]}, "least_and_greatest_bond_angle_deg": [91, 132]}, "at_the_core": {"ang_from_the_core's_middle": 2.6, "clean_site's_Voronoi_volume_percent_over_the_crystal's": 0.8, "clean_site's_neighbours": {"S": 4}, "electron's_potential_energy_at_the_clean_site_over_the_far_atoms'_eV": -0.09, "nearest_atoms": "3 S at 2.19–2.22 Å", "ang_off_its_site": 0.91, "host_atoms_that_moved_over_0.3_bonds": 0, "Lowdin_charge_e": 0.63, "moment_added_to_the_cell_muB": 0.0, "charge_correction_eV": 0.09, "atoms": ["Cu 0.00 0.00 0.00", "S 0.36 2.08 -0.57", "S 1.55 -1.23 0.97", "S -1.93 -1.07 0.18", "Zn 0.39 -0.36 2.98", "Zn -0.74 2.82 1.36", "Zn -2.94 -0.26 -1.75", "Zn -3.00 -0.26 2.04", "S 1.71 -1.38 -2.97", "Zn 1.64 -3.34 -0.13", "Zn 3.69 -0.41 0.74", "S 0.38 1.98 3.20", "Zn -0.77 2.86 -2.39", "Zn -1.68 -3.33 0.84", "Zn 2.58 2.72 -0.83", "Zn 0.20 -0.14 -3.95", "S -2.95 2.07 1.76", "S -2.95 2.06 -2.05"]}, "in_the_perfect_crystal": {"nearest_atoms": "4 S at 2.30 Å", "ang_off_its_site": 0.0, "host_atoms_that_moved_over_0.3_bonds": 0, "Lowdin_charge_e": 0.68, "moment_added_to_the_cell_muB": 0.0, "charge_correction_eV": 0.09, "atoms": ["Cu 0.00 0.00 0.00", "S 0.00 2.30 0.00", "S 1.08 -0.77 -1.88", "S 1.08 -0.77 1.88", "S -2.17 -0.77 0.00", "Zn 2.15 3.09 0.00", "Zn -1.07 3.09 -1.86", "Zn -1.07 3.09 1.87", "Zn -3.27 -0.02 1.86", "Zn -3.27 -0.02 -1.86", "Zn -2.20 -3.06 0.00", "Zn 3.25 -0.02 -1.90", "Zn 3.25 -0.02 1.90", "Zn 0.03 -0.02 3.77", "Zn 0.03 -0.02 -3.77", "Zn 1.10 -3.06 1.90", "Zn 1.10 -3.06 -1.90"]}}, "run_times": ["r²SCAN relaxation of the host alone in the dipole's cell, with a search for lower electronic states, in our DFT code (576 atoms): 40 s on one H100.", "a search of a defect's sites and shapes, with the learned potential PET-MAD, 2 runs (576 atoms): 255 to 264 s each on 16 vCPUs (AMD EPYC).", "r²SCAN relaxation of the defect in the dipole's cell, with a search for lower electronic states, in our DFT code, 18 runs (576 atoms): 51 to 221 s each on one H100.", "relaxations with a learned potential, and not DFT, 8 runs (576 atoms): 3 to 7 s each on one shared H100.", "r²SCAN relaxation of the host after the guest has left, in the dipole's cell, with a search for lower electronic states, in our DFT code (576 atoms): 42 s on one H100.", "HSE06 single point of the defect in the dipole's cell, with a search for lower electronic states, in our DFT code, 5 runs (576 atoms): 110 to 170 s each on one H100.", "HSE06 single point of the host alone in the dipole's cell, with a search for lower electronic states, in our DFT code (576 atoms): 89 s on one H100.", "r²SCAN relaxation of carriers that the clean core traps, in the dipole's cell, with a search for lower electronic states, in our DFT code, 2 runs (576 atoms): 45 to 57 s each on one H100.", "dielectric-dependent r²SCAN hybrid single point of the defect in the dipole's cell, with a search for lower electronic states, in our DFT code (576 atoms): 139 s on one H100.", "dielectric-dependent r²SCAN hybrid single point of the host alone in the dipole's cell, with a search for lower electronic states, in our DFT code (576 atoms): 123 s on one H100.", "r²SCAN relaxation of the host alone in the perfect supercell, with a search for lower electronic states, in our DFT code (576 atoms): 36 s on one H100.", "r²SCAN relaxation of the defect in the perfect supercell, with a search for lower electronic states, in our DFT code, 7 runs (576 atoms): 51 to 269 s each on one H100.", "HSE06 single point of the defect in the perfect supercell, with a search for lower electronic states, in our DFT code, 3 runs (576 atoms): 106 to 427 s each on one H100.", "HSE06 single point of the host alone in the perfect supercell, with a search for lower electronic states, in our DFT code (576 atoms): 92 s on one H100.", "dielectric-dependent r²SCAN hybrid single point of the defect in the perfect supercell, with a search for lower electronic states, in our DFT code (576 atoms): 145 s on one H100.", "dielectric-dependent r²SCAN hybrid single point of the host alone in the perfect supercell, with a search for lower electronic states, in our DFT code (576 atoms): 130 s on one H100."]}